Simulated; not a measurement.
{"formula": "C13H14N2O4S2", "space_group": "P2_1", "property": "relaxed structure and formation energy", "method": {"name": "r²SCAN+rVV10", "program": "dft", "known_error": "On molecular and organic crystals with hydrogen in our tests, none with a Hubbard U, it put 14 formation energies 0.1 eV per atom below their measured enthalpies, and made volumes 5% too small, on average. Its competing phases and elements may have used any of our builds. Put on one zero, their energies agreed within 0.13 meV per atom in nine of ten, but about one magnetic run in fifty ended in another state."}, "notes": ["The hull is built from a list of measured and predicted phases of these elements, in the same method. Most of those were relaxed by a learned potential and then loosely by DFT, which in a few left the potential's cell as it was.", "The formation energy leaves out zero-point energy, which matters with so much hydrogen, and in our tests those of compounds rich in N–H bonds lay 0.06 to 0.19 eV per atom below their measured enthalpies.", "The cohesive energy is relative to free atoms, and not to free molecules.", "An organic compound can lie far above the hull and still keep, since its bonds change only over high barriers.", "The groups are judged by their atoms' distances, and leave out bonds to metals.", "A label such as C1 counts that element's sites, in the structure's order.", "The formation energy is relative to graphite, H₂ molecules, O₂ molecules, N₂ molecules and orthorhombic S₈.", "Our list of phases has no other structure of this formula, so none was compared.", "In a crystal of molecules, the gap in r²SCAN+rVV10 was typically 35 to 45% narrower than by G₀W₀ in our tests."], "structure": {"cell": {"a": 10.647, "b": 5, "c": 12.613, "beta": 91.15}, "sites": [["C", "2a", 0.0144, 0, 0.3488], ["C", "2a", 0.0262, 0.7213, 0.7096], ["C", "2a", 0.0729, 0.3589, 0.5917], ["C", "2a", 0.1145, 0.783, 0.1519], ["C", "2a", 0.1474, 0.6388, 0.0627], ["C", "2a", 0.1493, 0.9131, 0.3455], ["C", "2a", 0.1509, 0.8014, 0.7097], ["C", "2a", 0.1826, 0.757, 0.2471], ["C", "2a", 0.1979, 0.4376, 0.5897], ["C", "2a", 0.2356, 0.6595, 0.649], ["C", "2a", 0.2493, 0.465, 0.0689], ["C", "2a", 0.2843, 0.5806, 0.2514], ["C", "2a", 0.3181, 0.4342, 0.163], ["H", "2a", 0.0404, 0.3327, 0.2439], ["H", "2a", 0.0327, 0.9107, 0.1473], ["H", "2a", 0.0424, 0.1854, 0.5467], ["H", "2a", 0.0942, 0.6612, -0.011], ["H", "2a", 0.1735, 0.7929, 0.4154], ["H", "2a", 0.1816, 0.9727, 0.7559], ["H", "2a", 0.2105, 0.0899, 0.3491], ["H", "2a", 0.2652, 0.3251, 0.544], ["H", "2a", 0.3374, 0.5553, 0.3252], ["H", "2a", 0.3661, 0.6814, 0.8833], ["H", "2a", 0.3965, 0.2972, 0.1683], ["H", "2a", 0.4641, 0.4026, 0.7239], ["H", "2a", 0.4819, 0.5025, 0.94], ["H", "2a", 0.5023, 0.4219, 0.5923], ["O", "2a", 0.1894, 0.2813, 0.8828], ["O", "2a", 0.3644, 0.0597, 0.9832], ["O", "2a", 0.409, 0.9517, 0.7349], ["O", "2a", 0.415, 0.8804, 0.5409], ["N", "2a", 0.3998, 0.4929, 0.8963], ["N", "2a", 0.4854, 0.5216, 0.6611], ["S", "2a", 0.297, 0.3003, 0.953], ["S", "2a", 0.3922, 0.7744, 0.6455]], "relaxed_in": "r²SCAN+rVV10", "before_relaxation": {"source": "a measured one from the Crystallography Open Database", "space_group": "P2_1", "cell": {"a": 10.825, "b": 5.079, "c": 12.691, "beta": 90.93}, "sites": [["C", "2a", 0.0143, 0, 0.3472], ["C", "2a", 0.0271, 0.7153, 0.7106], ["C", "2a", 0.0703, 0.3601, 0.5928], ["C", "2a", 0.1118, 0.7685, 0.1521], ["C", "2a", 0.1462, 0.6244, 0.064], ["C", "2a", 0.1483, 0.9148, 0.3423], ["C", "2a", 0.1511, 0.7938, 0.7093], ["C", "2a", 0.1816, 0.756, 0.2453], ["C", "2a", 0.1932, 0.4352, 0.5892], ["C", "2a", 0.233, 0.6527, 0.6479], ["C", "2a", 0.2496, 0.4645, 0.0696], ["C", "2a", 0.284, 0.5909, 0.2498], ["C", "2a", 0.3194, 0.4465, 0.1628], ["H", "2a", 0.0298, 0.3113, 0.248], ["H", "2a", 0.0401, 0.8762, 0.1486], ["H", "2a", 0.0432, 0.2109, 0.5536], ["H", "2a", 0.0989, 0.6357, 0.0005], ["H", "2a", 0.1681, 0.8083, 0.4057], ["H", "2a", 0.1786, 0.9407, 0.7497], ["H", "2a", 0.201, 0.074, 0.345], ["H", "2a", 0.2498, 0.3399, 0.5473], ["H", "2a", 0.3304, 0.5769, 0.3137], ["H", "2a", 0.371, 0.6539, 0.892], ["H", "2a", 0.3903, 0.3365, 0.1665], ["H", "2a", 0.465, 0.4109, 0.713], ["H", "2a", 0.465, 0.4909, 0.937], ["H", "2a", 0.494, 0.4399, 0.596], ["O", "2a", 0.1932, 0.272, 0.887], ["O", "2a", 0.3665, 0.0667, 0.9867], ["O", "2a", 0.4064, 0.9359, 0.7302], ["O", "2a", 0.4089, 0.8613, 0.5383], ["N", "2a", 0.3967, 0.4882, 0.8977], ["N", "2a", 0.4759, 0.5093, 0.6575], ["S", "2a", 0.2981, 0.298, 0.9557], ["S", "2a", 0.3875, 0.7606, 0.6422]]}}, "values": {"formation_energy_eV_per_atom": -0.245, "energy_above_hull_meV_per_atom": 219, "cohesive_energy_eV_per_atom": 4.82, "band_gap_eV": 4.13, "gap_is_direct": false, "least_direct_gap_eV": 4.29, "density_g_per_cm3": 1.61, "volume_Å3_per_atom": 9.59, "magnetic_order": "none", "covalent_groups_of_non_metals_per_formula_unit": {"C13H14N2O4S2": 1}, "dimensions_of_bonding": 0, "is_polar": true, "nearest_neighbours_Å": {"H–N": 1.02, "C–H": 1.08, "C–C": 1.39, "O–S": 1.44}, "neighbours": {"C1 and C8": "3 C at 1.39 to 1.51 Å", "C2, C3, C4, C5, C7, C9, C12 and C13": "1 H at 1.08 to 1.09 Å and 2 C at 1.39 to 1.40 Å (C–C–C 119 to 121°)", "C6": "2 H at 1.09 and 1.10 Å (106° apart) and 2 C at 1.50 and 1.51 Å (C–C–C 114°)", "C10 and C11": "2 C at 1.39 Å (121° apart) and 1 S at 1.76 Å", "H1, H2, H3, H4, H5, H6, H7, H8, H9 and H11": "1 C at 1.08 to 1.10 Å", "H10 and H12": "1 N at 1.02 Å, facing 1 O at 2.27 to 2.33 Å (N–H···O 132 to 133°)", "H13 and H14": "1 N at 1.02 Å, facing 1 O at 1.91 to 1.92 Å (N–H···O 153 to 174°)", "O1, O2, O3 and O4": "1 S at 1.44 to 1.45 Å", "N1 and N2": "2 H at 1.02 Å (110 to 115° apart) and 1 S at 1.62 to 1.63 Å", "S1 and S2": "2 O at 1.44 to 1.45 Å (118 to 119° apart), 1 N at 1.62 to 1.63 Å and 1 C at 1.76 Å"}, "lowest_mixture_of_other_formulas": [{"formula": "C", "share_of_atoms": 0.362}, {"formula": "H2O", "space_group": "R-3", "share_of_atoms": 0.229, "formation_energy_eV_per_atom": -1.067, "structure_is_from": "the Materials Project"}, {"formula": "(NH4)2CO3·H2O", "space_group": "Pnma", "share_of_atoms": 0.162, "formation_energy_eV_per_atom": -0.855, "structure_is_from": "OQMD"}, {"formula": "(NH4)2S5", "space_group": "P2_1/c", "share_of_atoms": 0.143, "formation_energy_eV_per_atom": -0.3, "structure_is_from": "the Materials Project"}, {"formula": "(NH4)2S", "space_group": "Fm-3m", "share_of_atoms": 0.105, "formation_energy_eV_per_atom": -0.377, "structure_is_from": "OQMD"}], "energy_above_that_mixture_meV_per_atom": 219}, "measured": ["Measured at 120 K: a = 10.825 Å, b = 5.079 Å, c = 12.691 Å and β = 90.93° (Gelbrich et al., Acta Crystallographica E, 2010; COD 2226531). The relaxed volume is 3.8% smaller. In the measured cell, the relaxed fractional coordinates put every atom but H within 0.12 Å of its measured place, and every H within 0.24 Å. A measured place of H is often rough, above all where it was found with X-rays, which hardly see H and put it too near the atom that it is bonded to."], "notes_on_the_results": {"notes": ["DFT reaches this structure both by itself and after a learned potential has taken the relaxation's first steps. No distortion of lower symmetry was looked for, except any that an order of spins or orbitals brings, so the crystal may be unstable against one.", "The strongest bonds, judged by their lengths, form separate C₁₃H₁₄O₄N₂S₂ groups, and the shortest contact between those is H–O at 1.91 Å. Between atoms other than H it is O–N at 2.87 Å.", "No moments survive from a start with parallel spins.", "The band gap is indirect, from the zone-boundary point k = (0.5, 0.5, 0) to the zone-boundary point k = (0, 0, 0.5). The least direct gap lies at the zone-boundary point k = (0, 0, 0.5). Here k is in the reciprocal axes of the conventional cell."]}, "run_times": {"relaxation_and_ground_state": ["The learned potential PET-MAD, first guess at the structure, which DFT may not use (70 atoms): 44 s on 4 vCPUs (AMD EPYC).", "r²SCAN+rVV10 single point, 2 runs (70 atoms, 16 k-points, spin-polarised): 14 to 16 s each on 16 vCPUs (AMD EPYC).", "r²SCAN+rVV10 relaxation, 3 runs (70 atoms): from 22 s (72 k-points, 2 steps) to 88 s (16 k-points, 15 steps) on 16 vCPUs, summing to 2.3 min.", "r²SCAN+rVV10 single point with band energies, 4 runs (70 atoms, 16 k-points): from 22 s (bands at 18 k-points) to 40 s (bands at 30 k-points) on 16 vCPUs, summing to 2.1 min.", "Together these used 82 vCPU-minutes."]}}